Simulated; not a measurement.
{"formula": "Hg3SbAsS3", "space_group": "P2_1/c", "property": "orbital make-up of the electronic states", "method": {"name": "r²SCAN+rVV10, with Löwdin's projections of the states", "program": "our DFT code", "known_error": "In our tests on 61 crystals, our DFT code and VASP agreed within 0.05 eV on a centre and 1 point on a share nine times in ten, but another choice of orbitals often changes a share by 10 to 60% of itself, and typically moves a centre by 0.1 eV, or by 0.3 for an early metal's d and 0.7 for a metal's p."}, "notes": ["Our DFT code projects the states on free atoms' orbitals, made orthogonal by Löwdin's method, and our own script averages over energy, so counts and shares are approximate.", "A shell's centre is the mean energy of the middle 80% of its filled states, over all its element's atoms, and its marks are the means around their 10% and 90% points. Its count includes its share of the bonds, so a formally empty shell has one too.", "Energies are from the valence-band top, and states are counted down to −17 eV. A shell may have gaps between its marks, so its centre is a mean and needn't be a level. Weight in a distant band can pull a mark far out, and the centre too.", "The shares of the highest filled and the lowest empty state are means over any states that are degenerate with them. Those within 0.3 eV can differ, since a flatter band nearby can outweigh that state.", "The rest of the states lies in shells that aren't named, such as most elements' outer s, or in no orbital, as between the atoms. Most metals' empty p shells aren't projected on, so their neighbours' counts and shares take in part of that weight.", "These states are calculated without spin–orbit coupling, which would split Hg 5d and Sb 5p.", "The remaining notes are on the crystal's structure and ground state.", "The gap in r²SCAN+rVV10 is typically 20 to 30% too narrow, by our tests."], "structure": {"cell": {"a": 11.619, "b": 4.4, "c": 19.262, "beta": 125.19}, "sites": [["Hg", "4e", 0.0553, 0.2311, 0.4249], ["Hg", "4e", 0.2029, 0.7137, 0.3127], ["Hg", "4e", 0.2998, 0.135, 0.6813], ["Sb", "4e", 0.409, 0.6885, 0.5514], ["As", "4e", 0.0942, 0.1499, 0.6916], ["S", "4e", 0.1834, 0.6096, 0.5369], ["S", "4e", 0.3114, 0.0644, 0.4306], ["S", "4e", 0.4952, 0.0517, 0.6687]], "relaxed_in": "r²SCAN+rVV10", "starting_structure": "a measured one from the Crystallography Open Database"}, "values": {"filled_shells": {"Hg 5d": {"electrons_per_atom": 9.9, "centre_eV": -6.61, "lower_mark_eV": -7.3, "upper_mark_eV": -5.8}, "Sb 5s": {"electrons_per_atom": 1.8, "centre_eV": -8.44, "lower_mark_eV": -13.9, "upper_mark_eV": -1.5}, "Sb 5p": {"electrons_per_atom": 2.5, "centre_eV": null, "lower_mark_eV": null, "upper_mark_eV": -1.4}, "As 4s": {"electrons_per_atom": 1.9, "centre_eV": -10.41, "lower_mark_eV": -11.4, "upper_mark_eV": -4.5}, "As 4p": {"electrons_per_atom": 4.0, "centre_eV": -2.36, "lower_mark_eV": -6.4, "upper_mark_eV": -0.7}, "S 3p": {"electrons_per_atom": 4.8, "centre_eV": -2.64, "lower_mark_eV": -6.2, "upper_mark_eV": -0.8}}, "shares_within_0.3_eV_of_the_valence_band_top_percent": {"As 4p": 40, "S 3p": 36, "Hg 5d": 5, "Sb 5p": 2, "As 4s": 2, "Sb 5s": 2, "the rest": 13}, "shares_within_0.3_eV_of_the_conduction_band_bottom_percent": {"Sb 5p": 24, "S 3p": 19, "As 4p": 16, "Hg 5d": 3, "Sb 5s": 2, "As 4s": 1, "the rest": 36}, "shares_of_the_highest_filled_state_percent": {"As 4p": 39, "S 3p": 34, "Hg 5d": 5, "Sb 5p": 4, "As 4s": 2, "Sb 5s": 2, "the rest": 14}, "shares_of_the_lowest_empty_state_percent": {"Sb 5p": 38, "S 3p": 18, "As 4p": 12, "Hg 5d": 2, "Sb 5s": 2, "the rest": 29}}, "ground_state": {"method": "r²SCAN+rVV10", "program": "our DFT code", "energy_above_hull_meV_per_atom": 0, "magnetic_order": "none"}, "notes_on_the_results": {"notes": ["Part of Sb 5p lies far down, among the s bands, which pull its lower mark down to −12.3 eV, and can pull its centre too, which comes out at −4.43 eV, so neither is given as a value."]}, "run_times": {"this_property": ["Our DFT code, r²SCAN+rVV10 single point with density of states (32 atoms, 54 k-points, 260-point k-mesh for the density of states): 2.2 min on 16 vCPUs (AMD EPYC)."]}}